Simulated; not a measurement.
{"material": "amorphous Si₀.₉Zn₀.₁O₁.₉ on monolayer MoS₂", "family": "amorphous insulators on monolayer channels", "design": {"channel": "MoS2", "host": "Si", "guest": "Zn", "share": 0.1, "nitrogen": 0}, "what": "one periodic stack of amorphous Si₀.₉Zn₀.₁O₁.₉ and monolayer MoS₂, with two interfaces", "formula": "Mo12Zn4H8O88S24Si40", "method": "A stack is periodic, with one perfect trigonal prismatic sheet of 12 formula units between the two faces of a film of the insulator. The film was melted and quenched alone by the learned potential PET-MAD, with every mass set to 25 u, and four hydrogens on each face, which extra anions balance (two H₂O in an oxide). Restraints kept it within 21 Å, the anions apart, and each hydrogen on an anion near its face. That potential, with D3's dispersion, laid the sheet on the film and set the stack's height. Then r²SCAN+rVV10 relaxed its atoms for up to about eight steps at Γ, and r²SCAN at one other k-point lined up the sheet and the film's middle by the potentials at their atoms. The insulator's edges are medians over 6 cells of the glass alone, which PET-MAD quenched and r²SCAN relaxed. They are from PBE0 with 1/ε∞ of exact exchange, in one snapshot of PET-MAD's zero-point and 300 K vibrations. The sheet is cut from the 2H crystal, as r²SCAN+rVV10 relaxes that. Its edges are the free sheet's in HSE06, each moved as spin–orbit coupling moves r²SCAN's. The code is our DFT code, but for the crystal, the spin–orbit shifts and the glass's ε∞, which are VASP's.", "check_against_measurements": {"summary": "This method failed its check, against 20 barriers for holes by photoemission on MoS₂ and WS₂ of one or more layers. A change of insulator was 1.31 eV off (root mean square), where 0.5 was allowed and predicting no change gives 1.28. The values were 1.0 eV off, and the worst, one each of TiO₂ and ZnO, 2.5 eV. Three changes of channel on silica were 0.95 eV off, against 0.57. Six conduction edges by internal photoemission were from 0.4 eV too low to 1.4 eV too high. These figures are from before hydrogen was tethered to the anions in the melt. The channel's gap, which the barrier for electrons subtracts, is unchecked, as are the density, the permittivity and the bonds.", "properties": {}}, "caveats": ["The barriers rest on the dipoles of the film's faces, which the potential and the assumed amount of hydrogen set, and the standard errors leave that out. The potential feels no long-range field, and nothing keeps a film unpolarised. So a stack's barriers are for the film's middle, between faces whose own can differ by 2 eV. An insulator that is grown on a sheet may meet it quite differently, and its screening of the sheet's gap isn't included.", "A stack has a gap if r²SCAN gives it over 0.3 eV at its one k-point. The others are averaged in, and the mean is unsound if they are the majority.", "By our own rule, a cell is partly crystallised if its cations' strongest Bragg peak is over half a perfect crystal's. Glassy ones have 0.15 to 0.4 of it, and some lie between.", "The hybrid's gaps of these glasses can miss those of real films by about 2 eV either way. Silica's is 9.9 eV against a measured 8.9 (Afanas'ev and Stesmans, 2000).", "The quick quench leaves defects in some films, such as molecules of water, or silicon with under four anions."], "against_photoemission": "This very pair wasn't compared. In the check's SiO₂ on monolayer MoS₂, the insulator's conduction edge over the channel's valence edge is 1.41 eV above one group's measured value. In the check's SiO₂ on multilayer MoS₂, the insulator's conduction edge over the channel's valence edge is 0.97 eV above one group's measured value. This design may miss by another amount.", "this_stack": {"electron_barrier_ev": 3.11, "hole_barrier_ev": 3.706, "r2scan_gap_at_one_k_point_ev": 2.113}, "mean_of_all_stacks": {"electron_barrier_ev": 2.503, "hole_barrier_ev": 4.311, "percent_with_a_gap": 100.0}, "partly_crystallised": false, "strongest_bragg_peak_of_the_cations": 0.2, "closest_pair_across_without_hydrogen": {"atoms": "S–Zn", "angstrom": 2.56}, "hydrogens_on_no_anion": 0, "oxygens_with_two_or_more_hydrogens": 1, "silicons_with_under_four_anions": 0, "quench_ps": 14.1, "structure_from_learned_potential": {"lattice_angstrom": [[11.0, 0.0, 0.0], [-5.5, 9.526, 0.0], [0.0, 0.0, 28.633]], "sites_fractional": [["Mo", 0.1587, 0.6399, 0.0493], ["S", 0.8251, 0.3071, 0.9956], ["S", 0.825, 0.3054, 0.1033], ["Mo", 0.3255, 0.9737, 0.0495], ["S", 0.9897, 0.6374, 0.9961], ["S", 0.9925, 0.6404, 0.1042], ["Mo", 0.1587, 0.1401, 0.0499], ["S", 0.8251, 0.8048, 0.9948], ["S", 0.8241, 0.8063, 0.1035], ["Mo", 0.3257, 0.4744, 0.0492], ["S", 0.9929, 0.1402, 0.9951], ["S", 0.9898, 0.1387, 0.1036], ["Mo", 0.4914, 0.8055, 0.0483], ["S", 0.1587, 0.4738, 0.9947], ["S", 0.1601, 0.4752, 0.1033], ["Mo", 0.4918, 0.3061, 0.0499], ["S", 0.1587, 0.9743, 0.9959], ["S", 0.1588, 0.9734, 0.104], ["Mo", 0.6578, 0.6394, 0.0493], ["S", 0.3255, 0.3067, 0.9957], ["S", 0.3251, 0.3079, 0.104], ["Mo", 0.8243, 0.9717, 0.0486], ["S", 0.4923, 0.6391, 0.9945], ["S", 0.4919, 0.6411, 0.1033], ["Mo", 0.6569, 0.1377, 0.0492], ["S", 0.3239, 0.8074, 0.9947], ["S", 0.3261, 0.8067, 0.1032], ["Mo", 0.8242, 0.4734, 0.0502], ["S", 0.4913, 0.14, 0.9951], ["S", 0.4916, 0.139, 0.104], ["Mo", 0.9915, 0.8061, 0.0497], ["S", 0.6579, 0.4722, 0.9956], ["S", 0.6576, 0.4742, 0.1042], ["Mo", 0.9932, 0.3073, 0.0493], ["S", 0.6588, 0.9731, 0.9943], ["S", 0.6568, 0.9695, 0.1024], ["Si", 0.7552, 0.0101, 0.6843], ["O", 0.073, 0.8832, 0.4259], ["O", 0.7494, 0.7999, 0.3786], ["Si", 0.0799, 0.5083, 0.4032], ["O", 0.1128, 0.4172, 0.366], ["O", 0.781, 0.7497, 0.2873], ["O", 0.1598, 0.5478, 0.6824], ["O", 0.3194, 0.7087, 0.8779], ["Si", 0.4781, 0.8145, 0.86], ["Si", 0.4082, 0.2214, 0.5666], ["O", 0.4026, 0.3803, 0.3861], ["O", 0.7411, 0.5166, 0.6362], ["Si", 0.0231, 0.3771, 0.5034], ["Si", 0.7237, 0.1975, 0.3183], ["O", 0.6364, 0.0668, 0.2825], ["O", 0.4376, 0.1041, 0.845], ["O", 0.2834, 0.5632, 0.2254], ["O", 0.3604, 0.1714, 0.7114], ["Si", 0.8482, 0.7844, 0.3395], ["O", 0.584, 0.6233, 0.6126], ["Si", 0.7337, 0.7706, 0.5107], ["Si", 0.1834, 0.2186, 0.5077], ["O", 0.6587, 0.4315, 0.3767], ["O", 0.121, 0.0535, 0.4988], ["O", 0.3741, 0.1383, 0.6165], ["O", 0.439, 0.1373, 0.5264], ["O", 0.2458, 0.3317, 0.7281], ["O", 0.2214, 0.9032, 0.3515], ["O", 0.5858, 0.1074, 0.4568], ["Zn", 0.3169, 0.5592, 0.7067], ["O", 0.4252, 0.9225, 0.2245], ["Si", 0.7081, 0.4047, 0.86], ["O", 0.6125, 0.3573, 0.4791], ["O", 0.2613, 0.2979, 0.4601], ["O", 0.7941, 0.4252, 0.8118], ["Si", 0.587, 0.4793, 0.6176], ["O", 0.7321, 0.334, 0.2923], ["O", 0.5336, 0.2002, 0.2314], ["O", 0.9817, 0.6879, 0.8224], ["O", 0.6996, 0.9988, 0.4024], ["O", 0.8148, 0.5862, 0.4459], ["O", 0.3186, 0.2261, 0.799], ["O", 0.5451, 0.9682, 0.886], ["Si", 0.6315, 0.6155, 0.2724], ["Si", 0.8181, 0.5358, 0.3932], ["O", 0.4828, 0.8437, 0.8035], ["O", 0.7896, 0.3249, 0.5965], ["O", 0.58, 0.7492, 0.8688], ["Si", 0.5808, 0.0423, 0.4056], ["O", 0.5516, 0.6716, 0.2386], ["O", 0.7305, 0.8379, 0.5607], ["Si", 0.5236, 0.4162, 0.3492], ["Si", 0.0047, 0.9362, 0.4656], ["O", 0.1952, 0.1263, 0.3825], ["Si", 0.3119, 0.2419, 0.4166], ["O", 0.8245, 0.5213, 0.5354], ["O", 0.4274, 0.9092, 0.3982], ["Zn", 0.3667, 0.7333, 0.2581], ["O", 0.6407, 0.4854, 0.2474], ["O", 0.0416, 0.7878, 0.9082], ["Si", 0.9627, 0.536, 0.8072], ["O", 0.6492, 0.601, 0.5107], ["O", 0.7465, 0.6443, 0.7138], ["O", 0.8397, 0.7976, 0.8624], ["O", 0.5194, 0.4214, 0.7499], ["O", 0.9836, 0.6594, 0.6793], ["Si", 0.8697, 0.4088, 0.5506], ["O", 0.9213, 0.0004, 0.4369], ["O", 0.6481, 0.9805, 0.7279], ["O", 0.1373, 0.3191, 0.2806], ["O", 0.8012, 0.5482, 0.8903], ["O", 0.4987, 0.6394, 0.7239], ["O", 0.1857, 0.6739, 0.3962], ["O", 0.9175, 0.4668, 0.3927], ["O", 0.5518, 0.5567, 0.3221], ["O", 0.8551, 0.7839, 0.6346], ["Si", 0.8383, 0.6556, 0.6678], ["O", 0.9076, 0.0465, 0.7029], ["O", 0.0465, 0.3486, 0.1951], ["O", 0.658, 0.651, 0.7966], ["O", 0.0435, 0.4877, 0.8435], ["O", 0.6735, 0.8211, 0.4678], ["O", 0.4803, 0.2963, 0.309], ["O", 0.6035, 0.2363, 0.668], ["Zn", 0.8651, 0.2287, 0.1888], ["O", 0.7671, 0.1361, 0.653], ["Si", 0.1358, 0.4318, 0.2404], ["O", 0.6634, 0.1088, 0.8085], ["O", 0.8961, 0.8157, 0.5], ["Si", 0.7074, 0.779, 0.8325], ["Si", 0.5962, 0.3302, 0.2682], ["Si", 0.725, 0.515, 0.4929], ["O", 0.2114, 0.9355, 0.2527], ["Si", 0.5856, 0.1109, 0.8567], ["Si", 0.4007, 0.2292, 0.8463], ["O", 0.8808, 0.6634, 0.3564], ["Si", 0.2962, 0.8083, 0.3647], ["O", 0.6846, 0.2583, 0.8841], ["O", 0.2844, 0.2528, 0.5524], ["Si", 0.7586, 0.903, 0.4208], ["O", 0.6312, 0.1617, 0.3653], ["Si", 0.7161, 0.7844, 0.6143], ["O", 0.0188, 0.5458, 0.7554], ["Si", 0.017, 0.5381, 0.699], ["O", 0.344, 0.767, 0.3188], ["O", 0.6837, 0.0982, 0.1917], ["O", 0.5493, 0.3768, 0.852], ["Zn", 0.0713, 0.1949, 0.7136], ["O", 0.9994, 0.9258, 0.338], ["Si", 0.7603, 0.2779, 0.6505], ["Si", 0.0412, 0.3552, 0.316], ["O", 0.0423, 0.4783, 0.5491], ["Si", 0.5109, 0.1912, 0.4753], ["Si", 0.1247, 0.959, 0.3749], ["Si", 0.6031, 0.5916, 0.7442], ["Si", 0.4524, 0.2249, 0.6638], ["O", 0.5473, 0.3763, 0.573], ["Si", 0.9157, 0.706, 0.8707], ["O", 0.8818, 0.2271, 0.3248], ["O", 0.8808, 0.3887, 0.6847], ["Si", 0.6373, 0.9651, 0.7833], ["O", 0.0688, 0.2643, 0.5175], ["O", 0.395, 0.1659, 0.436], ["O", 0.4713, 0.3816, 0.6563], ["O", 0.6821, 0.8751, 0.65], ["O", 0.8504, 0.3048, 0.5056], ["Si", 0.5733, 0.0731, 0.2316], ["Si", 0.3623, 0.2907, 0.7468], ["O", 0.2957, 0.1959, 0.8903], ["O", 0.0923, 0.4591, 0.4555], ["O", 0.045, 0.472, 0.2785], ["O", 0.7499, 0.9233, 0.8041], ["H", 0.4605, 0.6002, 0.2258], ["H", 0.2057, 0.9161, 0.2861], ["H", 0.2102, 0.0222, 0.2501], ["H", 0.3408, 0.9328, 0.2331], ["H", 0.285, 0.7439, 0.9024], ["H", 0.2631, 0.2603, 0.897], ["H", 0.139, 0.5563, 0.8519], ["H", 0.0922, 0.8887, 0.9063]]}, "structure_after_r2scan": {"lattice_angstrom": [[11.0, 0.0, 0.0], [-5.5, 9.526, 0.0], [0.0, 0.0, 28.633]], "sites_fractional": [["Mo", 0.1774, 0.6077, 0.0494], ["S", 0.8444, 0.2751, 0.995], ["S", 0.845, 0.2741, 0.1027], ["Mo", 0.3447, 0.9415, 0.05], ["S", 0.0103, 0.6078, 0.9952], ["S", 0.0114, 0.6078, 0.1045], ["Mo", 0.1775, 0.1081, 0.0501], ["S", 0.8436, 0.7736, 0.9955], ["S", 0.8438, 0.7748, 0.1044], ["Mo", 0.3449, 0.4423, 0.0493], ["S", 0.0117, 0.1076, 0.9949], ["S", 0.0103, 0.1084, 0.1042], ["Mo", 0.5111, 0.7744, 0.0492], ["S", 0.1785, 0.4421, 0.9944], ["S", 0.1793, 0.4422, 0.1035], ["Mo", 0.5112, 0.2741, 0.0498], ["S", 0.1781, 0.9417, 0.9961], ["S", 0.1778, 0.9414, 0.1046], ["Mo", 0.6772, 0.6076, 0.0499], ["S", 0.3443, 0.2747, 0.9954], ["S", 0.3448, 0.2756, 0.1043], ["Mo", 0.8439, 0.9411, 0.0494], ["S", 0.5119, 0.6081, 0.9948], ["S", 0.5105, 0.6083, 0.1042], ["Mo", 0.6766, 0.1065, 0.0492], ["S", 0.3441, 0.7752, 0.995], ["S", 0.3444, 0.7739, 0.1041], ["Mo", 0.8444, 0.4422, 0.0497], ["S", 0.5102, 0.1076, 0.995], ["S", 0.5112, 0.1075, 0.1042], ["Mo", 0.0107, 0.7742, 0.05], ["S", 0.6769, 0.4406, 0.9955], ["S", 0.6774, 0.441, 0.1045], ["Mo", 0.0128, 0.2754, 0.0491], ["S", 0.6777, 0.9408, 0.9945], ["S", 0.6769, 0.94, 0.1037], ["Si", 0.7487, 0.0191, 0.6837], ["O", 0.0681, 0.893, 0.426], ["O", 0.7469, 0.8068, 0.3788], ["Si", 0.0803, 0.5229, 0.4037], ["O", 0.1143, 0.4302, 0.3675], ["O", 0.7814, 0.7604, 0.287], ["O", 0.1543, 0.5541, 0.6871], ["O", 0.2986, 0.7147, 0.8734], ["Si", 0.4598, 0.819, 0.8575], ["Si", 0.4058, 0.2303, 0.5661], ["O", 0.4019, 0.3899, 0.3844], ["O", 0.7357, 0.5235, 0.6364], ["Si", 0.0239, 0.3917, 0.5035], ["Si", 0.7259, 0.2098, 0.3185], ["O", 0.6398, 0.0788, 0.2829], ["O", 0.4279, 0.1099, 0.8413], ["O", 0.2843, 0.5749, 0.2268], ["O", 0.3538, 0.1778, 0.7105], ["Si", 0.8472, 0.7949, 0.3393], ["O", 0.58, 0.6309, 0.6124], ["Si", 0.7306, 0.7813, 0.511], ["Si", 0.1847, 0.2325, 0.5072], ["O", 0.6589, 0.4431, 0.3759], ["O", 0.1196, 0.0676, 0.4974], ["O", 0.3715, 0.1458, 0.6156], ["O", 0.4357, 0.1476, 0.5251], ["O", 0.2428, 0.3421, 0.7267], ["O", 0.2202, 0.9187, 0.3521], ["O", 0.5876, 0.1199, 0.4567], ["Zn", 0.3128, 0.563, 0.7086], ["O", 0.4277, 0.9323, 0.2253], ["Si", 0.6876, 0.4067, 0.8614], ["O", 0.6119, 0.3684, 0.4788], ["O", 0.2688, 0.314, 0.4607], ["O", 0.769, 0.4275, 0.812], ["Si", 0.5824, 0.4868, 0.6174], ["O", 0.7356, 0.3465, 0.2923], ["O", 0.5418, 0.2121, 0.23], ["O", 0.959, 0.6892, 0.8228], ["O", 0.6937, 0.0043, 0.4011], ["O", 0.8115, 0.5996, 0.4454], ["O", 0.3064, 0.2303, 0.7975], ["O", 0.5282, 0.971, 0.8846], ["Si", 0.6329, 0.6261, 0.2712], ["Si", 0.8173, 0.5478, 0.393], ["O", 0.4711, 0.853, 0.8012], ["O", 0.782, 0.3316, 0.5949], ["O", 0.5564, 0.7478, 0.8663], ["Si", 0.5799, 0.0542, 0.4054], ["O", 0.5538, 0.6837, 0.2377], ["O", 0.7266, 0.8473, 0.5612], ["Si", 0.5238, 0.4258, 0.3478], ["Si", 0.0011, 0.948, 0.4654], ["O", 0.19, 0.1383, 0.3842], ["Si", 0.3131, 0.2547, 0.4163], ["O", 0.8235, 0.5328, 0.5348], ["O", 0.4246, 0.9237, 0.3989], ["Zn", 0.3681, 0.7447, 0.259], ["O", 0.644, 0.4965, 0.2465], ["O", 0.0261, 0.7863, 0.9082], ["Si", 0.9376, 0.5367, 0.8074], ["O", 0.6473, 0.6117, 0.5109], ["O", 0.7424, 0.6497, 0.7145], ["O", 0.8195, 0.7993, 0.8654], ["O", 0.5139, 0.4256, 0.7495], ["O", 0.9786, 0.6654, 0.679], ["Si", 0.8665, 0.4187, 0.5501], ["O", 0.9163, 0.0106, 0.4368], ["O", 0.643, 0.9915, 0.7274], ["O", 0.1378, 0.3316, 0.2818], ["O", 0.7826, 0.5499, 0.8913], ["O", 0.4961, 0.6468, 0.7244], ["O", 0.1841, 0.6882, 0.3958], ["O", 0.917, 0.479, 0.3938], ["O", 0.5509, 0.5657, 0.3204], ["O", 0.8501, 0.7905, 0.6349], ["Si", 0.8331, 0.6621, 0.6681], ["O", 0.9026, 0.0601, 0.7025], ["O", 0.0442, 0.3626, 0.1969], ["O", 0.6504, 0.652, 0.7977], ["O", 0.0154, 0.4852, 0.844], ["O", 0.6699, 0.8301, 0.4677], ["O", 0.4828, 0.3059, 0.3076], ["O", 0.5993, 0.2461, 0.6679], ["Zn", 0.8658, 0.2345, 0.1895], ["O", 0.7572, 0.1406, 0.6508], ["Si", 0.1359, 0.4448, 0.2418], ["O", 0.6586, 0.1154, 0.809], ["O", 0.8938, 0.829, 0.5006], ["Si", 0.6906, 0.7798, 0.8331], ["Si", 0.6004, 0.3413, 0.2671], ["Si", 0.7232, 0.5266, 0.4925], ["O", 0.2124, 0.9401, 0.2534], ["Si", 0.574, 0.1155, 0.8557], ["Si", 0.383, 0.2293, 0.8457], ["O", 0.8823, 0.6752, 0.356], ["Si", 0.2948, 0.8235, 0.3648], ["O", 0.668, 0.261, 0.8846], ["O", 0.2817, 0.2625, 0.5527], ["Si", 0.7542, 0.9107, 0.4204], ["O", 0.6325, 0.1749, 0.3654], ["Si", 0.7116, 0.7921, 0.6146], ["O", 0.9944, 0.5453, 0.7559], ["Si", 0.0083, 0.5429, 0.6999], ["O", 0.3445, 0.7854, 0.3186], ["O", 0.6863, 0.099, 0.1921], ["O", 0.5278, 0.378, 0.8553], ["Zn", 0.0664, 0.208, 0.7128], ["O", 0.9966, 0.9385, 0.3385], ["Si", 0.7539, 0.2843, 0.6491], ["Si", 0.043, 0.3684, 0.3173], ["O", 0.0391, 0.4881, 0.5501], ["Si", 0.5106, 0.2023, 0.4745], ["Si", 0.1214, 0.9716, 0.3755], ["Si", 0.5986, 0.5963, 0.7448], ["Si", 0.4471, 0.2322, 0.6632], ["O", 0.5449, 0.3849, 0.5726], ["Si", 0.8963, 0.7076, 0.8719], ["O", 0.8838, 0.2398, 0.3261], ["O", 0.8777, 0.3938, 0.6824], ["Si", 0.6284, 0.9716, 0.7827], ["O", 0.0706, 0.2791, 0.5167], ["O", 0.3968, 0.1777, 0.4344], ["O", 0.4647, 0.3884, 0.6555], ["O", 0.6773, 0.8814, 0.6507], ["O", 0.8512, 0.3183, 0.5045], ["Si", 0.577, 0.0818, 0.2315], ["Si", 0.3561, 0.2965, 0.746], ["O", 0.2673, 0.1888, 0.8866], ["O", 0.0955, 0.4783, 0.4565], ["O", 0.0481, 0.4871, 0.2806], ["O", 0.7355, 0.9229, 0.8037], ["H", 0.4621, 0.614, 0.2248], ["H", 0.2103, 0.9295, 0.2873], ["H", 0.2032, 0.0215, 0.2479], ["H", 0.3428, 0.9422, 0.234], ["H", 0.2521, 0.7556, 0.8904], ["H", 0.2937, 0.2322, 0.9171], ["H", 0.1134, 0.5474, 0.851], ["H", 0.0734, 0.8873, 0.9086]]}, "definitions": "The barrier for holes is the channel's valence edge less the insulator's, and that for electrons is the insulator's conduction edge less the channel's. By our own rule, the glass's valence edge passes over one filled level for every 20 anions, which in oxides usually puts it 0.2 to 0.7 eV under the highest, and with nitrogen can put it further. Its conduction edge passes over up to as many empty levels that are spread over fewer than ten atoms.", "run_times": ["r²SCAN and HSE06 on the channel in our DFT code, 2 runs (3 to 12 atoms): 8 to 30 s each on 16 vCPUs (AMD EPYC, Intel Xeon).", "melt, quench and vibrations of the glass with PET-MAD, 6 runs (116 atoms): 1,247 to 2,965 s each on 4 vCPUs (AMD EPYC, Intel Xeon).", "r²SCAN relaxation of the glass in our DFT code, 6 runs (116 atoms): 167 to 259 s each on 16 vCPUs (AMD EPYC, Intel Xeon).", "levels of the glass in our DFT code, once with HSE06 and twice with dielectric-dependent PBE0, 6 runs (116 atoms): 216 to 389 s each on 16 vCPUs (AMD EPYC, Intel Xeon).", "melt and quench of the film with PET-MAD, 16 runs (140 atoms): 1,826 to 2,728 s each on 4 vCPUs (AMD EPYC).", "relaxation of the sheet on the film with PET-MAD and D3, 16 runs (176 atoms): 410 to 1,169 s each on 4 vCPUs (AMD EPYC).", "r²SCAN+rVV10 relaxation of the stack in our DFT code, 16 runs (176 atoms): 52 to 173 s each on 16 vCPUs (AMD EPYC, Intel Xeon)."]}